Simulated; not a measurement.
{"formula": "Al7BN8", "space_group": "Cm", "property": "lattice thermal conductivity", "of": {"temperature_K": 300}, "method": {"name": "the phonons' Boltzmann equation with three-phonon, four-phonon and isotope scattering, and wave-like tunnelling between branches, on forces from r²SCAN", "program": "The DFT code, phono3py 4.13 and FourPhonon 1.3, with our own scripts for the force constants", "known_error": "In our test of r²SCAN near 300 K on 44 crystals that are bonded in three dimensions, it lay typically 13% above single crystals' measured values and 50% above polycrystals', and one in ten was off by a factor of 2."}, "notes": ["The conductivity is the ordered model's. Scattering by disorder is left out, so the disordered alloy's may be several times lower, above all where it mixes unlike masses.", "The conductivity is a mean over directions, for the perfect lattice as it is at 0 K, whether or not that survives to this temperature.", "The force constants were fitted to the forces in 142 randomly displaced supercells, with Born charges found by perturbation theory with r²SCAN.", "The strongest bonds set the cubic forces' share, which says little of a loosely held atom.", "The carriers' medians are weighted by the heat that each mode carries, and that of the free path needn't be the product of the other two. These medians follow whichever modes still carry the heat, so more scattering can raise them.", "Branches are counted from the lowest at each wavevector.", "The phonons' mesh has 490 wavevectors, and a listed mode's share of the heat is that of all its equivalent wavevectors together. The modes nearest Γ also stand for the longer waves that the mesh misses, so their shares, and those of the lowest frequencies, depend on the mesh.", "Tunnelling between branches is in the conductivity, and is left out of the shares of the heat and of the medians. Tunnelling isn't calculated again for any figure in grains, with one isotope or without four-phonon scattering.", "The grains' walls are taken to scatter every phonon.", "This cell is nearly made up of copies of a smaller one, whose branches it folds together, so tunnelling's share isn't settled. In our test, on structures that a learned potential relaxed and with its forces, practically pure MgO, Si and AlN in cells of 16 to 64 atoms got 11 to 25% less conductivity than in their own cells, and up to 22% of it counted as tunnelling, against under 1%.", "Wavevectors q are in the reciprocal axes of the conventional cell.", "The remaining notes are on the crystal's structure and ground state.", "The gap in r²SCAN is typically 20 to 30% too narrow, by our tests."], "structure": {"cell": {"a": 9.765, "b": 6.091, "c": 7.182, "beta": 132.7}, "sites": [["Al", "2a", 0, 0, 0], ["Al", "2a", 0.0951, 0, 0.6771], ["Al", "2a", 0.5158, 0, 0.004], ["Al", "4b", 0.2637, 0.2519, 0.5113], ["Al", "4b", 0.3422, 0.2446, 0.1726], ["B", "2a", 0.5887, 0, 0.6741], ["N", "2a", 0.3235, 0, 0.0039], ["N", "2a", 0.4203, 0, 0.6709], ["N", "2a", 0.7938, 0, 0.9766], ["N", "2a", 0.9055, 0, 0.6749], ["N", "4b", 0.0727, 0.2707, 0.5221], ["N", "4b", 0.1504, 0.2458, 0.1743]], "relaxed_in": "r²SCAN", "starting_structure": "an ordered model of a disordered alloy, made by putting other elements into a structure from the Materials Project or the Crystallography Open Database and relaxing it with the learned potential PET-OMat"}, "values": {"conductivity_W_per_m_K": 51, "conductivity_by_axis_W_per_m_K": {"a": 51, "b": 48, "c": 47}, "principal_conductivities_W_per_m_K": [47, 48, 58], "isotopically_pure_conductivity_W_per_m_K": 51, "conductivity_in_100_nm_grains_W_per_m_K": 23, "lattice_thermal_diffusivity_mm2_per_s": 21, "isochoric_heat_capacity_MJ_per_m3_K": 2.47, "heat_carriers": {"median_free_path_nm": 130, "median_speed_km_per_s": 6.2, "median_lifetime_ps": 17, "percent_of_heat_capacity_that_carries_half_the_heat": 1.1}, "frequency_below_which_heat_is_carried_cm-1": {"50%": 140, "90%": 323}, "percent_of_heat_by_frequency_cm-1": {"0 to 100": 28, "100 to 150": 24, "150 to 200": 17, "200 to 250": 11, "250 to 300": 7, "300 to 350": 6, "350 to 400": 3, "over 400": 4}, "percent_of_heat_by_branch": {"1": 24, "2": 33, "3": 21, "4": 3, "5": 2, "6": 1, "7 to 48": 17}, "modes_that_carry_the_most_heat": [{"branch": 1, "at": "q = (1/5, 0, 0)", "equivalent_wavevectors": 2, "frequency_cm-1": 62, "speed_km_per_s": 6.6, "lifetime_ps": 240, "percent_of_heat": 4.3}, {"branch": 2, "at": "q = (0, 1/7, 0)", "equivalent_wavevectors": 2, "frequency_cm-1": 52, "speed_km_per_s": 6.7, "lifetime_ps": 170, "percent_of_heat": 2.9}, {"branch": 1, "at": "q = (1/5, 1/7, −1/7)", "equivalent_wavevectors": 4, "frequency_cm-1": 70, "speed_km_per_s": 6.5, "lifetime_ps": 99, "percent_of_heat": 2.7}, {"branch": 3, "at": "q = (1/5, 0, −1/7)", "equivalent_wavevectors": 2, "frequency_cm-1": 81, "speed_km_per_s": 11, "lifetime_ps": 57, "percent_of_heat": 2.4}, {"branch": 3, "at": "q = (1/5, 1/7, 0)", "equivalent_wavevectors": 4, "frequency_cm-1": 135, "speed_km_per_s": 11, "lifetime_ps": 28, "percent_of_heat": 2.2}, {"branch": 2, "at": "q = (0, 1/7, 1/7)", "equivalent_wavevectors": 4, "frequency_cm-1": 80, "speed_km_per_s": 6.6, "lifetime_ps": 72, "percent_of_heat": 2.1}, {"branch": 3, "at": "q = (0, 0, 1/7)", "equivalent_wavevectors": 2, "frequency_cm-1": 102, "speed_km_per_s": 11, "lifetime_ps": 37, "percent_of_heat": 1.9}, {"branch": 3, "at": "q = (1/5, 0, 0)", "equivalent_wavevectors": 2, "frequency_cm-1": 100, "speed_km_per_s": 11, "lifetime_ps": 40, "percent_of_heat": 1.8}], "heat_capacity_weighted_anharmonic_linewidth_percent_of_frequency": 0.58, "cubic_forces_at_classical_thermal_displacements_percent_of_harmonic": 11, "four_phonon_percent_of_heat_carrying_phonons_scattering": 3, "tunnelling_percent_of_conductivity": null}, "ground_state": {"method": "r²SCAN", "program": "dft", "energy_above_hull_meV_per_atom": 136, "magnetic_order": "none"}, "notes_on_the_results": {"notes": ["The direction of the lowest principal value lies 9° from c.", "The conductivity would be 3% higher without four-phonon scattering, and 1% lower in the relaxation-time approximation.", "Our own correction for the longest sound waves, which phono3py's mesh samples poorly, gives 14% of the conductivity.", "A separate calculation of its harmonic spectrum, by frozen waves, found no imaginary mode at its own wavevectors."]}, "run_times": {"this_property": ["Drawing of randomly displaced supercells: 3 s on 4 vCPUs (AMD EPYC).", "r²SCAN single point, 86 runs: from 4 s (64 atoms, 2×2×2 k-mesh) to 11 s (80 atoms, 9 k-points) on 16 vCPUs (AMD EPYC), summing to 9.9 min.", "r²SCAN single point, 60 runs: from 7 s (48 atoms, 4 k-points) to 16 s (80 atoms, 4 k-points) on 4 vCPUs, summing to 11 min.", "r²SCAN DFPT permittivity and Born charges with their ground state (16 atoms, 4×4×4 k-mesh, 4×4×4 k-mesh for the density and further k-points of its own for the field's response): 8 s on 16 vCPUs (AMD EPYC).", "phono3py and FourPhonon, phonon Boltzmann transport with three-phonon scattering and randomly sampled four-phonon processes, after a fit of force constants to given forces (16 atoms, 490 three-phonon q-points): 9.8 min on 16 vCPUs (Intel Xeon).", "Together these used 6.0 vCPU-hours."]}}